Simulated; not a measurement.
{"formula": "SmOs4B4", "space_group": "P4_2/n", "property": "surface energy and work function", "of": {"face": "(1 0 0)", "termination": "half a plane of Sm, with Os at 0.81 Å beneath it as cut"}, "method": {"name": "r²SCAN on a slab", "program": "our DFT code", "known_error": "In our r²SCAN tests, work functions were 0.2 eV too low on average and up to 0.7 (37 faces of 16 crystals), and five elements' mean surface energies within 21% of measurement; compounds' are untested."}, "notes": ["The surface stress is rough: in our test on one face of a metal, it went from 0.8 to 1.9 N/m with the mesh and the thickness.", "The cut leaves half of one plane on each side, and a face that ends in a whole plane can have very different values.", "The cut breaks 19.9 Os–Os (2.73 to 2.78 Å), 13.3 Sm–B (2.91 to 3.06 Å), 13.3 Sm–Os (3.20 Å) and 6.6 Os–B (2.12 Å) bonds per nm², besides 6.6 Sm–B (3.46 Å) contacts, for the two new faces together.", "The slab is bare and stoichiometric. A learned potential (PET-OMat) chose its cut and starting positions, from which r²SCAN relaxed it. A reconstruction may have been missed, and no other thickness was tried.", "The values leave out spin–orbit coupling.", "The remaining notes are on the crystal's structure and ground state.", "Sm is calculated as trivalent, with its 4f electrons held in the core, so their moment and levels are left out. Its PAW file is pslibrary's, regenerated with an added f projector that was set by agreement with VASP.", "The ground state's values with spin–orbit coupling are our DFT code's without it, plus the changes that VASP finds in r²SCAN, since our DFT code can't add it with our PAW files that hold 4f electrons in the core."], "values": {"surface_energy_J_per_m2": 2.48, "work_function_eV": 3.63, "tensile_surface_stress_averaged_over_directions_N_per_m": -0.1, "outer_atoms_move_out_from_slab_middle_A": {"Sm": -0.3}}, "structure": {"origin_choice": 2, "cell": {"a": 7.559, "c": 3.991}, "sites": [["Sm", "2a", 0.25, 0.25, 0.25], ["Os", "8g", 0.1042, 0.6432, 0.1372], ["B", "8g", 0.0312, 0.914, 0.1391]], "relaxed_in": "r²SCAN", "starting_structure": "a calculated one from the Materials Project", "slab": {"atoms": 72, "thickness_A": 15.1, "surface_cell": {"a": 7.56, "b": 7.98, "gamma": 90.0}}}, "ground_state": {"method": "r²SCAN", "program": "our DFT code", "energy_above_hull_meV_per_atom": 0, "magnetic_order_without_4f_moments": "none"}, "notes_on_the_results": {"notes": ["Another cut of this face gives 2.53 J/m²."]}, "run_times": {"this_property": ["The learned potential PET-OMat, first guess at the structure, which DFT may not use (18 atoms): 10 s on 4 vCPUs (AMD EPYC).", "The learned potential PET-OMat, screening and relaxations of candidate slabs, 3 runs (at most 112 atoms): from 94 s (1 face) to 7.2 min (13 faces) on 16 vCPUs (AMD EPYC), summing to 11 min.", "Our DFT code, r²SCAN relaxation in a fixed cell, 5 runs (cell with vacuum): from 52 s (36 atoms, 50 k-points, 6 steps) to 5.1 min (72 atoms, 25 k-points, 8 steps) on 16 vCPUs, summing to 11 min.", "Our DFT code, r²SCAN single point, 10 runs: from 18 s (18 atoms, 1,088 k-points) to 2.4 min (36 atoms, 504 k-points) on 16 vCPUs, summing to 12 min.", "Together these used 9.0 vCPU-hours.", "These runs were for 5 cuts of its faces together."]}}